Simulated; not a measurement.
{"formula": "BaMg2Ir", "space_group": "Cmcm", "property": "orbital make-up of the electronic states", "method": {"name": "r²SCAN, with Löwdin's projections of the states", "program": "our DFT code", "known_error": "In our tests on 61 crystals, our DFT code and VASP agreed within 0.05 eV on a centre and 1 point on a share nine times in ten, but another choice of orbitals often changes a share by 10 to 60% of itself, and typically moves a centre by 0.1 eV, or by 0.3 for an early metal's d and 0.7 for a metal's p."}, "notes": ["Our DFT code projects the states on free atoms' orbitals, made orthogonal by Löwdin's method, and our own script averages over energy, so counts and shares are approximate.", "A shell's centre is the mean energy of the middle 80% of its filled states, over all its element's atoms, and its marks are the means around their 10% and 90% points. Its count includes its share of the bonds, so a formally empty shell has one too.", "Energies are from the Fermi level, and states are counted down to −12 eV, or −17 for Ba 5p. A shell may have gaps between its marks, so its centre is a mean and needn't be a level. Weight in a distant band can pull a mark far out, and the centre too.", "Densities of states are of both spins, and are converged to about 5%, except beside narrow peaks and in dips. Those at the Fermi level are averaged over about 0.1 eV, so beside a steep edge they take in its tail.", "The empty d shell of Ba is projected on for the shares, and not for the counts.", "The d shell of Ba is wide enough to take in part of the neighbours' states, so its weight at the Fermi level can be too high.", "These states are calculated without spin–orbit coupling, which would split Ba 5p and Ir 5d."], "caution": "Some of these results are doubtful; see the notes after them.", "values": {"filled_shells": {"Ba 5p": {"electrons_per_atom": 6.0, "centre_eV": -13.75, "lower_mark_eV": -14.0, "upper_mark_eV": -13.6}, "Ir 5d": {"electrons_per_atom": 8.9, "centre_eV": -1.96, "lower_mark_eV": -2.9, "upper_mark_eV": -1.2}}, "states_at_the_fermi_level_per_eV_per_atom": 0.56, "mean_states_per_eV_per_atom_in_ranges_from_the_fermi_level": {"−1.5 to 0 eV": 0.51, "−0.3 to 0 eV": 0.51, "0 to 0.3 eV": 0.58, "0 to 1.5 eV": 0.63}, "shares_at_the_fermi_level_percent": {"Ba 5d": 34, "Ir 5d": 23, "the rest": 43}, "states_at_the_fermi_level_per_eV_per_atom_of_its_element": {"Ba 5d": 0.77, "Ir 5d": 0.51}}, "structure": {"cell": {"a": 4.414, "b": 11.643, "c": 8.114}, "sites": [["Ba", "4c", 0, 0.0471, 0.25], ["Mg", "8f", 0, 0.3186, 0.0656], ["Ir", "4c", 0, 0.7715, 0.25]], "relaxed_in": "r²SCAN", "starting_structure": "a calculated one, made by putting other elements into a structure from the Materials Project or the Crystallography Open Database and relaxing it with the learned potential PET-OMat"}, "ground_state": {"method": "r²SCAN", "program": "our DFT code", "energy_above_hull_meV_per_atom": 18, "magnetic_order": "none"}, "notes_on_the_results": {"notes": ["Within 1.5 eV of the Fermi level the density of states, per eV and atom and averaged over about 0.1 eV, is highest (1.90) at the lower end of that range. Within 1.5 eV of the Fermi level it is lowest (0.31) at −0.60 eV.", "The rest of the states lies in shells that aren't named, such as most elements' outer s, or in no orbital, as between the atoms. At the Fermi level it is so large that the named shells are a poor description. Most metals' empty p shells aren't projected on, so their neighbours' counts and shares take in part of that weight."]}, "run_times": {"this_property": ["Our DFT code, r²SCAN single point with density of states, 2 runs (8 atoms, 405 k-points, 2,048-point k-mesh for the density of states): 29 s each on 16 vCPUs (AMD EPYC).", "Of these, the runs added for the analysis of the shells (methods run: r²SCAN) used 7.7 vCPU-minutes.", "Of these, the runs added for the analysis of the Fermi level (methods run: r²SCAN) used 7.7 vCPU-minutes.", "A calculation may also rest on runs that weren't added for it."]}}